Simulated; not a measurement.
{"formula": "Ni2CoS4", "space_group": "Fd-3m", "property": "orbital make-up of the electronic states", "method": {"name": "r²SCAN, with Löwdin's projections of the states", "program": "our DFT code", "known_error": "In our tests on 61 crystals, our DFT code and VASP agreed within 0.05 eV on a centre and 1 point on a share nine times in ten, but another choice of orbitals often changes a share by 10 to 60% of itself, and typically moves a centre by 0.1 eV, or by 0.3 for an early metal's d and 0.7 for a metal's p."}, "notes": ["Our DFT code projects the states on free atoms' orbitals, made orthogonal by Löwdin's method, and our own script averages over energy, so counts and shares are approximate.", "A shell's centre is the mean energy of the middle 80% of its filled states, over all its element's atoms, and its marks are the means around their 10% and 90% points. Its count includes its share of the bonds, so a formally empty shell has one too.", "Energies are from the Fermi level, and states are counted down to −12 eV, or −17 for S 3p. A shell may have gaps between its marks, so its centre is a mean and needn't be a level. Weight in a distant band can pull a mark far out, and the centre too.", "Densities of states are of both spins, and are converged to about 5%, except beside narrow peaks and in dips. Those at the Fermi level are averaged over about 0.1 eV, so beside a steep edge they take in its tail.", "The rest of the states lies in shells that aren't named, such as most elements' outer s, or in no orbital, as between the atoms. Most metals' empty p shells aren't projected on, so their neighbours' counts and shares take in part of that weight.", "The remaining notes are on the crystal's structure and ground state.", "A real form can lie above another if it is made at high pressure or temperature. DFT can also misrank two forms, as r²SCAN puts rutile above anatase, and hcp Co above bcc.", "Without a U, r²SCAN can turn an insulating sulfide or selenide with moments into a metal, as r²SCAN did GaV₄S₈ in our tests, though most such metals had no gap in HSE06 either.", "r²SCAN can give a metal moments that are too large, or that the real one lacks, and can choose the wrong order."], "caution": "The crystal's structure or ground state is in some doubt; see the notes after the results.", "structure": {"origin_choice": 2, "cell": {"a": 9.505}, "sites": [["Ni", "16c", 0, 0, 0], ["Co", "8b", 0.375, 0.375, 0.375], ["S", "32e", 0.242, 0.242, 0.242]], "relaxed_in": "r²SCAN", "starting_structure": "a calculated one from the Materials Project"}, "values": {"filled_shells": {"Ni 3d": {"electrons_per_atom": 8.5, "centre_eV": -2.74, "lower_mark_eV": -4.9, "upper_mark_eV": -1.3}, "Co 3d": {"electrons_per_atom": 7.6, "centre_eV": -2.56, "lower_mark_eV": -5.0, "upper_mark_eV": -0.7}, "S 3p": {"electrons_per_atom": 4.6, "centre_eV": -4.07, "lower_mark_eV": -6.4, "upper_mark_eV": -1.1}}, "states_at_the_fermi_level_per_eV_per_atom": 0.39, "mean_states_per_eV_per_atom_in_ranges_from_the_fermi_level": {"−1.5 to 0 eV": 0.67, "−0.3 to 0 eV": 0.53, "0 to 0.3 eV": 0.31, "0 to 1.5 eV": 0.57}, "shares_at_the_fermi_level_percent": {"S 3p": 45, "Co 3d": 31, "Ni 3d": 18, "the rest": 6}, "states_at_the_fermi_level_per_eV_per_atom_of_its_element": {"Ni 3d": 0.25, "Co 3d": 0.85, "S 3p": 0.31}}, "ground_state": {"method": "r²SCAN", "program": "our DFT code", "energy_above_hull_meV_per_atom": 38, "magnetic_order": "ferrimagnetic"}, "notes_on_the_results": {"notes": ["Within 1.5 eV of the Fermi level the density of states, per eV and atom and averaged over about 0.1 eV, is highest (1.07) at −1.40 eV. Within 1.5 eV of the Fermi level it is lowest (0.23) at +0.30 eV.", "The remaining notes are on the crystal's structure and ground state.", "The crystal lies 38 meV per atom above another structure of this formula, one from the Materials Project in space group Imma."]}, "run_times": {"this_property": ["Our DFT code, r²SCAN single point with density of states (14 atoms, 7×7×7 k-mesh, 12×12×12 k-mesh for the density of states, spin-polarised): 29 s on 16 vCPUs (AMD EPYC)."]}}